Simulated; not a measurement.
{"formula": "Mn2CoSi", "space_group": "Pmmm", "property": "optical response and colour of a metal", "method": {"name": "r²SCAN", "program": "dft", "known_error": "In our tests on 21 metals, its reflectance near 633 nm missed the measured one by 4 percentage points in the median, but by 19 to 28 in copper, TiN and AuAl₂, and in an earlier test by 38 in VN."}, "notes": ["The spectrum is that of independent particles, without local fields or spin–orbit coupling. The free electrons' damping isn't calculated, but taken as 0.1 eV. The transitions between bands are smeared by 0.1 eV, and their lifetimes, which would smooth peaks and dips, are left out.", "A reflectance is a flat surface's at normal incidence, and the colour is that of its mirror reflection in daylight. They and ε are means over polarisations. The film is free-standing and has that mean ε, and the sunlight is AM1.5G. The sphere is far smaller than the wavelength, and a value for a range is a mean over photon energy.", "These are the figures of the magnetic order that is given, and can change much with that order. The plasma energy and colour can be far off if the moments are false.", "The lowest plasmon is taken as the first energy at which ε₁ rises through zero with an ε₂ under 2, or under 5 if that zero is sharp. The strongest peak of energy loss can lie far higher. Over 8 eV ε₁ often grazes zero, so the plasmon can be many eV wide, and another zero could have counted. Its energy hasn't been tested against measurement.", "The remaining notes are on the crystal's structure and ground state.", "r²SCAN puts the magnetic metals Cr, Fe and Co too low in energy beside many of their compounds, so one that has been made can seem unstable, most of all where that element is among its competing phases.", "r²SCAN can give a metal moments that are too large, or that the real one lacks, and can choose the wrong order.", "r²SCAN's large moments on Mn made several metals' volumes over 5% too large in our tests."], "caution": "The crystal's structure or ground state is in some doubt; see the notes after the results.", "structure": {"cell": {"a": 3.208, "b": 3.789, "c": 3.892}, "sites": [["Mn", "1a", 0, 0, 0], ["Mn", "1d", 0.5, 0, 0.5], ["Co", "1f", 0.5, 0.5, 0], ["Si", "1g", 0, 0.5, 0.5]], "relaxed_in": "r²SCAN", "starting_structure": "a calculated one from the Alexandria database"}, "values": {"unscreened_plasma_energy_of_free_electrons_eV": 3.61, "least_unscreened_plasma_energy_over_polarisations_eV": 2.84, "polarisation_of_plasmon_and_onset": "along a", "lowest_plasmon_eV": 19.08, "interband_onset_eV": null, "reflectance_percent": {"450 nm": 48, "550 nm": 48, "633 nm": 47, "650 nm": 48}, "permittivity_at_633_nm": {"ε1": 9.6, "ε2": 18}, "interband_ε2": {"0.5 eV": 29, "0.75 eV": 22, "1 eV": 20, "1.25 eV": 19, "1.5 eV": 20, "2 eV": 18, "3 eV": 18, "5 eV": 9.5}, "colour_CIELAB": {"L*": 75, "a*": -1, "b*": 0, "C*": 1}, "sunlight_absorbed_by_an_opaque_piece_percent": 50, "daylight_through_a_10_nm_film_percent": 23, "width_of_hyperbolic_range_eV": 0.0, "absorption_of_a_small_sphere_in_water_um2_per_um3": {"400 to 700 nm": 10, "700 to 1350 nm": 4.7}, "mean_interband_ε2_from_800_to_2500_nm": 21}, "ground_state": {"method": "r²SCAN", "program": "dft", "energy_above_hull_meV_per_atom": 114, "magnetic_order": "ferrimagnetic"}, "notes_on_the_results": {"notes": ["The free electrons' plasma energy is 3.61 eV (4.5 along a, 2.8 along b and 3.3 along c). The plasmon is given for light polarised along a, where the crystal conducts best. That polarisation's ε₁ first rises through zero at 1.01 eV, but with an ε₂ of 20 that is too damped to count as a plasmon. The lowest zero that is sharp, or has little loss, is the plasmon at 19.08 eV.", "For light polarised along a, the ε₂ of the transitions between bands is already over 1 at 0.3 eV, the lowest energy that is looked at, so no onset is given. A clear window, in which it stays under 1 just above the plasmon, is looked for only where the plasmon lies under 5 eV.", "At 633 nm, depending on the polarisation, it reflects 48% along a, 49% along b and 45% along c, a contrast of 5 points by the unrounded values.", "The absorption of a small sphere of it in water has no strong, clear peak between 0.5 and 5 eV, but rises to 54 μm² per μm³ by 5 eV. The sphere's plasmon needs ε₁ near −3.5 and a small ε₂.", "From 5.19 eV to 6.19 eV, ε₁ is negative for one polarisation and positive for another, and that is the widest of several such stretches. But to count as hyperbolic it has to be larger in size than ε₂ in both, and no such range is 0.05 eV wide. Within that stretch it comes nearest at 5.96 eV, where ε is −1.4 + 7.8i along a, −2.8 + 7.8i along b and 1.2 + 8.4i along c.", "The remaining notes are on the crystal's structure and ground state.", "Another structure of this formula, one from the Materials Project in space group F-43m, lies 43 meV per atom below the crystal."]}, "run_times": {"this_property": ["r²SCAN single point with independent-particle optics (4 atoms, 4,320 k-points, 2,160-point k-mesh for the optics, 59 bands, k·p interpolation between the k-points, spin-polarised): 46 s on 16 vCPUs (AMD EPYC)."]}}